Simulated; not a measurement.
{"formula": "Tl2AlCr2S6", "space_group": "C2/m", "property": "band gap", "method": {"name": "HSE06, without phonons or spin–orbit coupling", "program": "dft", "known_error": "In our tests HSE06 left no gap in two magnets that are measured to have one of about 1 eV or more."}, "notes": ["The calculation keeps the crystal's symmetry, so it could miss a gap that needs orbitals or charges to order, or atoms to pair.", "The remaining notes are on the crystal's structure and ground state.", "Without a U, r²SCAN can turn an insulating sulfide or selenide with moments into a metal, as r²SCAN did GaV₄S₈ in our tests, though most such metals had no gap in HSE06 either.", "r²SCAN can give a metal moments that are too large, or that the real one lacks, and can choose the wrong order."], "structure": {"cell": {"a": 6.134, "b": 10.682, "c": 7.47, "beta": 106.09}, "sites": [["Tl", "4g", 0, 0.1649, 0], ["Al", "2c", 0, 0, 0.5], ["Cr", "4h", 0, 0.33, 0.5], ["S", "4i", 0.2731, 0, 0.3245], ["S", "8j", 0.2282, 0.1673, 0.6794]], "relaxed_in": "r²SCAN", "starting_structure": "a calculated one from the Alexandria database"}, "values": {"band_gap_eV": 0.0}, "ground_state": {"method": "r²SCAN", "program": "dft", "energy_above_hull_meV_per_atom": 58, "band_gap_eV": 0.0, "band_gap_with_spin_orbit_eV": 0.0, "magnetic_order": "ferromagnetic"}, "notes_on_the_results": {"notes": ["Neither spin has a gap at the Fermi level in HSE06.", "The remaining notes are on the crystal's structure and ground state.", "The ground state's Fermi level lies about 0.7 eV below a gap of about 0.8 eV, with 1 hole between them for every 11 atoms."]}, "run_times": {"this_property": ["HSE06 single point with band energies, 2 runs (11 atoms, 80 k-points, bands at 10 k-points, spin-polarised): 50 to 66 s each on 16 vCPUs.", "PBEsol+U single point, 6 runs (11 atoms, 12 k-points, spin-polarised): 9 to 14 s each on 4 vCPUs (Intel Xeon), summing to 67 s.", "PBEsol+U search for the lowest filling of the orbitals (11 atoms, 12 k-points, spin-polarised, light settings): 9 s on 4 vCPUs (Intel Xeon).", "Together these used 36 vCPU-minutes."]}}